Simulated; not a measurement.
{"formula": "NiFeTeO6", "space_group": "P4_2nm", "property": "magnetocrystalline anisotropy and orbital moments", "method": {"name": "r²SCAN with spin–orbit coupling, by second variation with a local stand-in for r²SCAN's exchange–correlation kernel in the spins' response", "program": "dft", "known_error": "Our tests hardly cover such a crystal, and so don't give its error."}, "notes": ["These values belong to the calculated collinear order, which may well not be the real one, and another order would have others.", "In the calculated order, spins are parallel out to 2.97 Å, and opposed in half of the Fe–Ni pairs at 3.59 Å and in all of the Fe–Fe pairs at 4.61 Å. The real crystal's pattern can be another.", "Orbital moments are means over a site's atoms, within atomic spheres, in second variation, and positive where parallel to the atom's spin.", "The finest k-mesh has 600 points, with 206 empty bands and a smearing of 0.05 eV.", "The anisotropy is for 0 K, and includes the dipolar energy. We haven't tested the orbital moments against measurements.", "An element's sites are numbered as they come in the structure.", "The remaining notes are on the crystal's structure and ground state.", "In our tests on oxides, the gap in r²SCAN with a U missed measured ones by 0.5 eV on average, and was about as often too wide as too narrow.", "r²SCAN+U can choose the wrong magnetic order, or give one to a crystal that really has none."], "caution": "Some of these results are doubtful; see the notes after them.", "values": {"anisotropy_constant_MJ_per_m3": 0.73, "anisotropy_energy_meV_per_magnetic_atom": 0.22, "easy_axis": "c", "direction_is_clear_of_the_known_error": null, "orbital_moments_μB": {"spins along c": {"Ni": 0.062, "Fe": 0.011}, "spins along a": {"Ni": 0.049, "Fe": 0.012}}}, "structure": {"cell": {"a": 4.607, "c": 8.942}, "sites": [["Ni", "2a", 0, 0, 0], ["Fe", "2a", 0, 0, 0.3323], ["Te", "2a", 0, 0, 0.665], ["O", "4c", 0.1914, 0.1914, 0.5043], ["O", "4c", 0.1893, 0.1893, 0.8325], ["O", "4c", 0.1991, 0.1991, 0.1667]], "relaxed_in": "r²SCAN+U (U = 2.4 eV on Ni and 2.5 eV on Fe)", "starting_structure": "a calculated one from the Alexandria database"}, "ground_state": {"method": "r²SCAN+U", "program": "dft", "energy_above_hull_meV_per_atom": 49, "magnetic_order": "antiferromagnetic", "kind_of_order_is_decided_in_this_method": false}, "notes_on_the_results": {"notes": ["These values may be far off, even in sign, since it is an insulator whose Ni has 4 of one spin's d orbitals, and 3 of the other's, over 80% full.", "Spin–orbit coupling is added to the collinear state by second variation. In r²SCAN the spin moments within atomic spheres are Ni ±1.20, Fe ±3.74, O1 ±0.04, O3 ±0.07 μB. This calculation leaves out the U, so its moments and gap differ from the ground state's. The magnetic atoms are taken to be those of Ni and Fe. Without spin–orbit coupling, and on a rough k-mesh, the gap is about 0.3 eV.", "The easy axis comes out as c. Spins at right angles to it, along a, cost 0.216 meV per magnetic atom more, so K = 0.73 MJ/m³. In our tests on insulators semilocal functionals have missed by as much as this K, so which direction is easiest is in some doubt.", "In meV per magnetic atom, the energy along a less that along c is made of +0.184 from spin–orbit coupling in second variation and +0.032 from the dipolar fields of every atom's moment, an anion's too (without a sample's shape). Half the change in each element's spin–orbit energy is Ni +0.030, Fe +0.132, Te +0.020, O −0.001. That splits what two elements cause together equally between them, and would add up to the first part if second order were exact.", "The DFT code's own check of how the spins respond is poor here, so second variation may be far off a self-consistent result.", "The remaining notes are on the crystal's structure and ground state.", "The ground state's band edges weren't searched for again with spin–orbit coupling, so its gap with that may be too wide."]}, "run_times": {"this_property": ["r²SCAN single point with force-theorem magnetic anisotropy, 2 runs (36 atoms, 75 k-points, spin-polarised): 2.1 min and 8.4 min (600-point k-mesh for the non-self-consistent bands) on 16 vCPUs (AMD EPYC).", "pymatgen, Ewald sums of magnetic dipoles: 1 s on 4 vCPUs (AMD EPYC).", "Together these used 2.8 vCPU-hours."]}}